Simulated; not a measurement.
{"material": "amorphous SiO₂/largely crystalline HfO₂ with an oxide layer of 75% W and 25% Ce", "family": "dipole layers between amorphous silica and largely crystalline hafnia", "design": {"dopant": "W", "codopant": "Ce", "share": 25}, "added_cations_1e14_per_cm2": {"Ce": 1.81, "W": 5.44}, "method": "Learned potentials made this structure. NEP89 quenched the two films, and PET-MAD relaxed them, and then, with every mass set to 25 u, melted the middle of the stack at 5000 K, held it at 3200 K for 4.5 ps, cooled it to 1400 K in 9 ps and then to 100 K, and relaxed it. r²SCAN at 500 eV (PAW, Γ point, dipole correction) then relaxed it for up to 12 steps, towards 0.12 eV/Å. Atoms tagged 0 stayed where the potentials put them, and those tagged 2 moved as one body. The undoped stacks' and crystalline oxides' values were calculated beforehand in the DFT code, with the same PAW files. A threshold shift is the vacuum step of a blank, which is the same stack with a layer of HfO₂, less this stack's.", "check_against_measurements": "This method missed its check: for six elements, differences between mean shifts were 0.32 V off, where 0.25 was allowed and predicting no change gives 0.44. That supports a large change's direction, and not its size. The other quantities are unchecked. No measured shift was compared for Ce. No measured shift was compared for W.", "limits": "There is no silicon channel, gate metal or fixed charge, and the layer was put at the interface by hand. The potentials have no explicit long-range electrostatics. PET-MAD's energies favour large dipoles more than r²SCAN's do, so it probably exaggerates differences between layers. The slab's free faces can set its gap. The melt's height is fixed by an assumed volume for each oxide, which the added thickness mostly repeats.", "note": "This is one small glass. Its step scatters from glass to glass by 0.6 to 1.2 V, depending on the layer, so only the mean of many is a prediction. A state's shares are as the DFT code divides it among the atoms, and another division would give other shares.", "zero_of_the_shifts": "The blank only adds HfO₂ to HfO₂, which should shift nothing, yet its vacuum step lies 0.26 ± 0.05 V from that of the stack with no layer, for an unknown cause. So the zero of these shifts is unsure by about that much, and those from the blank were mostly more negative than the measured ones.", "threshold_shift_of_all_cells_V": {"mean": -0.38, "standard_error": 0.066, "cells": 123, "mean_from_the_stack_with_no_layer": -0.108}, "r2SCAN": {"vacuum_step_hafnia_less_silica_eV": -0.837, "slab_gap_eV": 1.007, "highest_filled_state_shares": {"O": 0.96, "Si": 0.0, "Hf": 0.04, "Ce": 0.0, "W": 0.0}, "lowest_empty_state_shares": {"O": 0.04, "Si": 0.0, "Hf": 0.0, "Ce": 0.96, "W": 0.0}, "threshold_shift_V": -0.19, "largest_force_left_eV_per_angstrom": 0.078, "dopants": {"Ce": {"effective_coordination_number": 4.42, "oxygen_bond_angstrom": 2.187, "share_of_its_oxygens_on_Si": 0.33, "share_of_its_oxygens_on_Hf": 0.22}, "W": {"effective_coordination_number": 4.55, "oxygen_bond_angstrom": 1.842, "share_of_its_oxygens_on_Si": 0.18, "share_of_its_oxygens_on_Hf": 0.57}}, "Si_O_Si_bridges": 44, "oxygens_on_one_Si": 8, "O_O_bonds": 0}, "structure_from_the_learned_potentials": {"cell_angstrom": [10.5, 10.5, 30.0], "elements": "O Si O Si O O O O O O Si O Si O O O O Si O Si O O O Si O O Si O O O O Si Si Si O O Si O Si O O O O O O O Si Si Si O Si O Si Si O Si O O O O Si O Si Si O O O O O O Si O O Hf O O O O O O O Hf O O Hf O O Hf Hf Hf Hf O O O O O Hf O O O O O Hf O Hf Hf Hf O Hf O Hf Hf O O O Hf O Hf Hf O O O O Hf O O O O O O Hf O O Hf O O Hf O O Hf Hf O O O O O O O O Ce O W W W O O O W O O O O O O O O O O O O W O W Ce", "tags": "100011000101101101011011100110011111000111001110001001111000010000000100112112122211122211122211212112212121122112112112212212222112221121122211111111111111111111111111111111", "positions_angstrom": [[1.106, 3.699, 9.646], [8.499, 0.38, 6.232], [6.005, 5.307, 7.824], [9.253, 5.872, 6.767], [3.857, 3.4, 12.466], [7.168, 3.599, 9.424], [2.183, 1.842, 8.012], [8.112, 10.235, 7.675], [0.698, 2.908, 6.092], [6.168, 9.013, 9.179], [9.8, 2.844, 6.939], [9.837, 5.664, 10.099], [1.015, 2.159, 9.104], [5.594, 0.103, 7.205], [5.226, 4.109, 14.784], [8.783, 2.469, 11.188], [1.512, 9.627, 7.681], [6.034, 7.815, 10.292], [10.091, 1.973, 8.276], [8.83, 6.854, 9.639], [4.634, 3.963, 9.876], [7.318, 10.379, 5.22], [6.982, 0.985, 9.546], [4.486, 4.636, 13.431], [4.578, 7.037, 10.353], [7.854, 5.862, 5.934], [1.434, 7.113, 5.917], [0.124, 9.781, 11.895], [2.546, 8.34, 9.665], [1.994, 0.681, 5.652], [9.397, 4.352, 7.305], [9.673, 8.499, 11.994], [0.998, 0.606, 11.827], [0.685, 4.938, 10.612], [8.393, 8.9, 12.946], [2.815, 7.998, 12.242], [5.011, 2.874, 6.017], [5.503, 6.865, 5.716], [4.252, 7.87, 5.724], [7.231, 6.729, 9.998], [10.376, 7.22, 12.657], [1.197, 1.115, 10.312], [9.069, 6.907, 8.03], [4.816, 9.271, 5.008], [9.258, 8.195, 10.447], [1.985, 5.951, 10.833], [5.082, 3.649, 11.423], [2.5, 8.381, 8.073], [2.096, 2.129, 6.408], [8.59, 2.023, 6.209], [3.014, 7.289, 10.815], [5.71, 4.23, 5.436], [5.738, 3.947, 8.7], [9.753, 2.952, 12.442], [6.146, 2.431, 11.488], [7.357, 2.312, 10.404], [0.212, 4.277, 12.056], [1.685, 7.072, 7.537], [0.053, 6.23, 5.799], [9.991, 10.393, 5.926], [1.025, 9.971, 6.151], [5.61, 4.98, 12.259], [6.66, 10.376, 8.387], [6.28, 5.552, 6.223], [3.852, 8.416, 7.191], [5.303, 1.534, 5.135], [3.381, 3.003, 5.983], [5.571, 2.79, 7.561], [1.128, 8.597, 5.323], [0.335, 1.772, 12.695], [5.718, 0.02, 5.582], [2.946, 6.941, 5.232], [2.985, 9.026, 19.002], [6.67, 0.183, 16.845], [6.421, 9.25, 23.172], [1.701, 8.384, 14.498], [1.987, 0.823, 19.075], [6.419, 4.003, 23.173], [3.219, 1.99, 17.349], [8.172, 3.677, 24.984], [8.171, 8.929, 24.985], [4.669, 5.118, 23.467], [1.234, 4.275, 17.301], [10.479, 5.103, 15.081], [9.8, 1.402, 20.881], [9.92, 9.252, 23.168], [1.178, 1.235, 24.932], [8.17, 10.366, 23.458], [1.481, 2.668, 18.59], [2.891, 10.48, 17.348], [8.249, 9.227, 19.604], [9.923, 1.277, 22.977], [4.672, 1.235, 24.931], [2.918, 4.004, 23.174], [4.923, 10.469, 21.169], [0.852, 0.166, 21.32], [4.672, 10.365, 23.459], [10.327, 3.028, 19.769], [1.168, 3.675, 24.992], [8.208, 7.804, 21.124], [6.717, 7.047, 14.199], [6.42, 6.528, 22.982], [2.92, 7.781, 24.563], [1.388, 8.024, 21.111], [2.92, 2.528, 24.559], [4.7, 4.323, 19.449], [9.921, 2.531, 24.56], [4.672, 5.219, 21.267], [1.087, 9.504, 19.683], [1.166, 8.928, 24.986], [1.17, 5.116, 23.466], [10.127, 6.764, 20.882], [5.545, 1.736, 16.11], [2.923, 1.281, 22.971], [4.654, 7.752, 20.969], [2.831, 6.632, 20.817], [4.666, 3.675, 24.987], [6.512, 6.687, 20.868], [4.909, 9.231, 19.581], [9.924, 4.0, 23.172], [8.163, 1.238, 24.929], [9.989, 8.247, 19.433], [1.176, 6.488, 24.935], [1.169, 10.368, 23.458], [9.747, 0.271, 19.223], [2.925, 6.531, 22.979], [2.919, 9.256, 23.177], [9.92, 6.527, 22.982], [8.172, 6.487, 24.937], [6.68, 0.165, 19.101], [6.388, 1.312, 20.815], [6.419, 1.278, 22.973], [4.672, 8.925, 24.985], [6.421, 7.779, 24.564], [8.34, 1.365, 16.584], [8.24, 5.28, 21.345], [9.921, 7.783, 24.561], [1.187, 5.463, 21.386], [3.89, 6.239, 18.924], [6.418, 2.53, 24.557], [8.172, 5.117, 23.464], [4.671, 6.485, 24.941], [6.703, 5.098, 19.43], [8.029, 2.674, 20.645], [8.274, 3.755, 17.863], [4.694, 8.976, 13.805], [2.361, 6.56, 16.318], [5.326, 2.529, 19.759], [0.91, 9.677, 17.411], [9.604, 3.443, 15.878], [1.459, 6.553, 18.982], [4.247, 3.024, 16.016], [2.407, 5.646, 17.784], [2.944, 9.4, 13.761], [8.399, 9.471, 17.407], [2.907, 2.9, 14.956], [10.001, 10.216, 15.152], [6.663, 8.62, 13.593], [6.799, 9.723, 15.075], [2.428, 0.204, 12.548], [4.15, 4.416, 17.271], [8.993, 3.151, 13.839], [0.32, 1.774, 16.96], [6.547, 8.05, 19.265], [2.993, 10.428, 15.269], [2.709, 3.991, 19.441], [9.616, 5.539, 19.288], [3.359, 5.706, 13.755], [8.163, 0.094, 21.279], [4.827, 9.923, 17.509], [8.442, 4.222, 19.563], [6.162, 8.501, 11.762], [9.842, 0.091, 16.798], [1.311, 6.238, 13.874]]}, "structure_after_r2SCAN": {"cell_angstrom": [10.5, 10.5, 30.0], "elements": "O Si O Si O O O O O O Si O Si O O O O Si O Si O O O Si O O Si O O O O Si Si Si O O Si O Si O O O O O O O Si Si Si O Si O Si Si O Si O O O O Si O Si Si O O O O O O Si O O Hf O O O O O O O Hf O O Hf O O Hf Hf Hf Hf O O O O O Hf O O O O O Hf O Hf Hf Hf O Hf O Hf Hf O O O Hf O Hf Hf O O O O Hf O O O O O O Hf O O Hf O O Hf O O Hf Hf O O O O O O O O Ce O W W W O O O W O O O O O O O O O O O O W O W Ce", "tags": "100011000101101101011011100110011111000111001110001001111000010000000100112112122211122211122211212112212121122112112112212212222112221121122211111111111111111111111111111111", "positions_angstrom": [[1.101, 3.683, 9.641], [8.499, 0.38, 6.232], [6.005, 5.307, 7.824], [9.253, 5.872, 6.767], [3.836, 3.363, 12.414], [7.168, 3.6, 9.421], [2.183, 1.842, 8.012], [8.112, 10.235, 7.675], [0.698, 2.908, 6.092], [6.177, 8.999, 9.158], [9.8, 2.844, 6.939], [9.831, 5.645, 10.091], [1.015, 2.147, 9.097], [5.594, 0.103, 7.205], [5.188, 4.129, 14.71], [8.813, 2.438, 11.141], [1.512, 9.627, 7.681], [6.022, 7.79, 10.253], [10.091, 1.973, 8.276], [8.834, 6.843, 9.633], [4.618, 3.938, 9.851], [7.318, 10.379, 5.22], [6.966, 0.982, 9.553], [4.413, 4.625, 13.372], [4.574, 6.996, 10.275], [7.854, 5.862, 5.934], [1.434, 7.113, 5.917], [0.141, 9.773, 11.878], [2.543, 8.337, 9.66], [1.994, 0.681, 5.652], [9.397, 4.352, 7.305], [9.67, 8.506, 11.956], [1.04, 0.581, 11.799], [0.683, 4.925, 10.599], [8.373, 8.925, 12.862], [2.844, 7.963, 12.193], [5.011, 2.874, 6.017], [5.503, 6.865, 5.716], [4.252, 7.87, 5.724], [7.239, 6.717, 9.992], [10.346, 7.211, 12.622], [1.212, 1.086, 10.282], [9.069, 6.907, 8.03], [4.816, 9.271, 5.008], [9.278, 8.196, 10.407], [1.983, 5.93, 10.782], [5.069, 3.642, 11.395], [2.5, 8.381, 8.073], [2.096, 2.129, 6.408], [8.59, 2.023, 6.209], [3.02, 7.251, 10.77], [5.71, 4.23, 5.436], [5.738, 3.947, 8.7], [9.777, 2.916, 12.396], [6.173, 2.463, 11.493], [7.365, 2.311, 10.395], [0.206, 4.265, 12.043], [1.685, 7.072, 7.537], [0.053, 6.23, 5.799], [9.991, 10.393, 5.926], [1.025, 9.971, 6.151], [5.535, 5.004, 12.209], [6.66, 10.376, 8.387], [6.28, 5.552, 6.223], [3.852, 8.416, 7.191], [5.303, 1.534, 5.135], [3.381, 3.003, 5.983], [5.571, 2.79, 7.561], [1.128, 8.597, 5.323], [0.383, 1.762, 12.658], [5.718, 0.02, 5.582], [2.946, 6.941, 5.232], [2.986, 8.97, 18.844], [6.667, 0.171, 16.746], [6.428, 9.182, 23.019], [1.678, 8.362, 14.412], [1.985, 0.775, 18.936], [6.426, 3.935, 23.02], [3.236, 1.948, 17.236], [8.178, 3.609, 24.831], [8.178, 8.86, 24.832], [4.676, 5.049, 23.314], [1.299, 4.21, 17.16], [10.355, 5.087, 15.082], [9.812, 1.331, 20.736], [9.927, 9.183, 23.016], [1.184, 1.166, 24.779], [8.176, 10.298, 23.306], [1.516, 2.638, 18.485], [2.904, 10.441, 17.228], [8.259, 9.156, 19.465], [9.93, 1.208, 22.825], [4.678, 1.166, 24.778], [2.924, 3.936, 23.021], [4.932, 10.416, 21.013], [0.852, 0.091, 21.168], [4.678, 10.297, 23.307], [10.35, 2.964, 19.64], [1.175, 3.607, 24.839], [8.22, 7.728, 20.967], [6.822, 7.008, 14.156], [6.427, 6.459, 22.829], [2.926, 7.713, 24.41], [1.404, 7.954, 20.954], [2.926, 2.46, 24.406], [4.733, 4.26, 19.3], [9.927, 2.462, 24.407], [4.694, 5.164, 21.112], [1.098, 9.443, 19.538], [1.172, 8.86, 24.833], [1.177, 5.047, 23.313], [10.157, 6.705, 20.729], [5.559, 1.703, 15.962], [2.929, 1.213, 22.818], [4.653, 7.704, 20.831], [2.844, 6.549, 20.69], [4.673, 3.607, 24.834], [6.496, 6.643, 20.723], [4.905, 9.173, 19.442], [9.93, 3.932, 23.02], [8.17, 1.17, 24.776], [10.002, 8.183, 19.279], [1.183, 6.419, 24.782], [1.176, 10.299, 23.305], [9.749, 0.215, 19.06], [2.932, 6.463, 22.826], [2.925, 9.187, 23.024], [9.926, 6.458, 22.829], [8.179, 6.418, 24.784], [6.702, 0.118, 18.959], [6.404, 1.247, 20.676], [6.425, 1.209, 22.82], [4.678, 8.856, 24.832], [6.428, 7.71, 24.411], [8.346, 1.35, 16.467], [8.236, 5.198, 21.188], [9.927, 7.715, 24.408], [1.189, 5.395, 21.234], [3.915, 6.197, 18.783], [6.425, 2.461, 24.404], [8.179, 5.048, 23.311], [4.677, 6.416, 24.788], [6.711, 5.069, 19.281], [8.047, 2.606, 20.517], [8.232, 3.682, 17.766], [4.695, 8.842, 13.82], [2.343, 6.53, 16.199], [5.357, 2.473, 19.612], [0.914, 9.63, 17.271], [9.517, 3.368, 15.832], [1.454, 6.476, 18.856], [4.235, 2.966, 15.891], [2.435, 5.603, 17.667], [2.962, 9.328, 13.682], [8.404, 9.436, 17.257], [2.906, 2.813, 14.824], [10.012, 10.224, 15.044], [6.666, 8.573, 13.543], [6.805, 9.711, 14.98], [2.48, 0.161, 12.474], [4.152, 4.361, 17.15], [8.982, 3.091, 13.775], [0.31, 1.755, 16.864], [6.547, 8.001, 19.126], [3.002, 10.39, 15.168], [2.735, 3.966, 19.331], [9.633, 5.461, 19.14], [3.25, 5.657, 13.679], [8.174, 0.024, 21.128], [4.841, 9.896, 17.388], [8.444, 4.173, 19.466], [6.111, 8.468, 11.726], [9.856, 0.052, 16.701], [1.215, 6.219, 13.915]]}, "run_times": ["melt and quench of 2 cells with the learned potential PET-MAD, 64 runs (174 atoms): 2,205 to 5,605 s each on 4 vCPUs (AMD EPYC, Intel Xeon).", "r²SCAN relaxation, 128 runs (174 atoms): 479 to 16,549 s each on 16 vCPUs (AMD EPYC, Intel Xeon).", "HSE06 single point, 4 runs (174 atoms): 662 to 1,140 s each on 16 vCPUs (AMD EPYC, Intel Xeon)."]}